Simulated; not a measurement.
{"material": "RuAl(110) on B-ended VB₂(0001) (aluminium diboride structure)", "family": "metal films on borides", "design": {"metal": "RuAl(110)", "substrate": "VB2(0001):B"}, "interface": "RuAl(110) on B-ended VB₂(0001) (aluminium diboride structure)", "metal_structure": "caesium chloride", "model": "A clean film on a clean face, at 0 K. It is strained to a common cell with at least six of its atoms to a layer, and never to a smaller one or a multiple of that, even where the two lattices match, so it usually meets the face at many different sites. The work of adhesion is the work to part them, or twice the metal's surface energy if that is less. The contact angle follows from it by the Young–Dupré equation.", "method": "r²SCAN+rVV10 with PAW at 450 eV, in the DFT code. The learned potential PET-MAD searched for the face's reconstruction and the film's placing, and DFT relaxed the lowest that it found, with the ceramic's lower half held and the film's outer layers rigid. There is no dipole correction. Each material's crystal and surface energy, and an insulator's band edges, were calculated once beforehand, and aren't among this design's timed runs.", "check_against_measurements": {"summary": "The work of adhesion was compared with published wetting, mostly read at second hand (Samsonov 1973, Passerone 2006 and 2007, and others). Nearly all is of liquid drops, whose works were divided by 0.78, the median ratio of the liquids' measured tensions to the calculated surface energies. On 18 pairs, changes were 1.21 J/m² off, against 1.36 for predicting none. All 18 were calculated to wet fully, though 13 were measured at over 90°, perhaps on oxidised faces. Each value is then twice the metal's surface energy, whatever the substrate. With one disputed pair, Cu on TiB₂, the method is no better than predicting no change. The height is unchecked. Those pairs are all on TiB₂, ZrB₂ and HfB₂, so the other borides are unchecked, as are films of Sb, Bi and compounds.", "properties": {"work of adhesion": {"bar": "missed, with an error in a change of 1.21 J/m² where at most 0.45 was allowed, and 55% of signs right where 80% were needed", "least_change_taken_as_resolved": "1.3 J/m²"}}}, "warnings": ["The film is perfectly ordered, and none of its elements is let gather at a face. Its contact angle is only formal."], "work_of_adhesion_J_per_m2": 4.44, "work_to_part_J_per_m2": 4.44, "work_to_part_before_sides_relax_J_per_m2": 4.92, "work_to_part_by_PET_MAD_J_per_m2": 3.94, "contact_angle_degrees": 50, "metal_surface_energy_J_per_m2": 2.7, "ceramic_surface_energy_mean_of_both_faces_J_per_m2": 3.79, "first_layer_above_highest_ceramic_atom_angstrom": 1.79, "first_layer_to_nearest_ceramic_atom": {"Al–B": {"least_angstrom": 2.21, "mean_angstrom": 2.3}, "Al–V": {"least_angstrom": 3.64, "mean_angstrom": 3.79}, "Ru–B": {"least_angstrom": 2.08, "mean_angstrom": 2.13}, "Ru–V": {"least_angstrom": 2.97, "mean_angstrom": 3.55}}, "in_the_top_angstrom_of_a_cell_of_the_bare_face": "2 B", "area_angstrom2": 77.1, "film_principal_strains": [0.0228, 0.0021], "angle_as_laid_between_film_shortest_in_plane_bond_and_face_shortest_repeat_degrees": 19.1, "k_mesh": [5, 2, 1], "crystals": ["RuAl is indexed in Pm-3m, with a = 2.977 Å, as DFT relaxed it. It started from the Crystallography Open Database's entry 1527371, which PET-MAD relaxed first."], "structure_relaxed_by_PET_MAD": {"cell_angstrom": [[4.475, 2.584, 0.0], [-7.459, 12.919, 0.0], [0.0, 0.0, 26.699]], "elements": ["B", "B", "B", "B", "B", "B", "B", "B", "B", "B", "B", "B", "B", "B", "B", "B", "B", "B", "B", "B", "V", "V", "V", "V", "V", "V", "V", "V", "V", "V", "B", "B", "B", "B", "B", "B", "B", "B", "B", "B", "B", "B", "B", "B", "B", "B", "B", "B", "B", "B", "V", "V", "V", "V", "V", "V", "V", "V", "V", "V", "B", "B", "B", "B", "B", "B", "B", "B", "B", "B", "B", "B", "B", "B", "B", "B", "B", "B", "B", "B", "V", "V", "V", "V", "V", "V", "V", "V", "V", "V", "Al", "Al", "Al", "Al", "Al", "Al", "Ru", "Ru", "Ru", "Ru", "Ru", "Ru", "Al", "Al", "Al", "Al", "Al", "Al", "Ru", "Ru", "Ru", "Ru", "Ru", "Ru", "Al", "Al", "Al", "Al", "Al", "Al", "Ru", "Ru", "Ru", "Ru", "Ru", "Ru", "Al", "Al", "Al", "Al", "Al", "Al", "Ru", "Ru", "Ru", "Ru", "Ru", "Ru"], "positions_angstrom": [[-1.511, 11.224, 12.972], [-4.462, 11.224, 13.108], [-0.015, 8.537, 12.875], [-2.974, 8.574, 12.884], [1.476, 6.012, 12.977], [-1.507, 6.01, 12.695], [2.997, 3.463, 12.835], [0.014, 3.501, 12.972], [-2.979, 13.823, 12.735], [-5.958, 13.775, 12.957], [-4.462, 9.482, 12.901], [-2.97, 12.143, 12.893], [-2.959, 6.816, 12.93], [-1.532, 9.444, 12.935], [-1.515, 4.349, 12.943], [-0.063, 6.844, 12.93], [-0.007, 1.744, 12.948], [1.5, 4.318, 12.813], [-5.97, 12.063, 12.821], [-4.435, 14.667, 13.041], [-1.488, 12.916, 11.382], [-4.47, 12.915, 11.344], [-0.019, 10.319, 11.406], [-2.981, 10.329, 11.387], [1.483, 7.736, 11.333], [-1.5, 7.747, 11.338], [2.981, 5.166, 11.375], [-0.01, 5.166, 11.334], [4.505, 2.61, 11.338], [1.496, 2.593, 11.405], [-1.49, 11.192, 9.881], [-4.471, 11.196, 9.881], [-0.007, 8.614, 9.86], [-2.993, 8.612, 9.871], [1.49, 6.025, 9.857], [-1.501, 6.026, 9.848], [2.986, 3.451, 9.872], [0.002, 3.444, 9.868], [-2.978, 13.781, 9.856], [1.499, 0.869, 9.866], [-4.475, 9.471, 9.874], [-2.978, 12.055, 9.874], [-2.995, 6.89, 9.872], [-1.498, 9.474, 9.873], [-1.494, 4.301, 9.857], [-0.005, 6.888, 9.853], [0.004, 1.73, 9.864], [1.494, 4.305, 9.868], [-5.961, 12.059, 9.858], [2.988, 1.728, 9.876], [-5.967, 10.335, 8.37], [-4.475, 12.919, 8.37], [-4.475, 7.751, 8.37], [-2.983, 10.335, 8.37], [-2.983, 5.167, 8.37], [-1.492, 7.751, 8.37], [-1.492, 2.584, 8.37], [-0.0, 5.167, 8.37], [0.0, 0.0, 8.37], [1.492, 2.584, 8.37], [-1.493, 11.197, 6.822], [-4.477, 11.197, 6.822], [-0.002, 8.613, 6.822], [-2.985, 8.613, 6.822], [1.49, 6.029, 6.822], [-1.493, 6.029, 6.822], [2.982, 3.446, 6.822], [-0.002, 3.446, 6.822], [-2.985, 13.78, 6.822], [1.49, 0.862, 6.822], [-4.476, 9.474, 6.821], [-2.985, 12.058, 6.821], [-2.985, 6.891, 6.821], [-1.493, 9.474, 6.821], [-1.493, 4.307, 6.821], [-0.001, 6.891, 6.821], [-0.001, 1.723, 6.821], [1.49, 4.307, 6.821], [-5.968, 12.058, 6.821], [2.982, 1.723, 6.821], [-1.494, 12.919, 5.5], [-4.477, 12.919, 5.5], [-0.002, 10.336, 5.5], [-2.985, 10.336, 5.5], [1.49, 7.752, 5.5], [-1.494, 7.752, 5.5], [2.981, 5.168, 5.5], [-0.002, 5.168, 5.5], [4.473, 2.584, 5.5], [1.49, 2.584, 5.5], [-3.241, 13.775, 15.011], [-0.572, 12.587, 15.066], [-1.569, 17.635, 15.003], [-6.904, 20.257, 15.008], [-4.261, 18.888, 15.005], [-5.137, 24.141, 15.03], [-1.025, 15.08, 14.852], [-2.763, 11.239, 14.829], [-3.815, 16.296, 14.853], [-4.654, 21.528, 14.77], [-6.48, 17.6, 14.829], [-7.433, 23.084, 14.368], [-2.387, 15.702, 17.036], [0.354, 14.426, 17.05], [-5.131, 16.999, 17.0], [-6.078, 22.198, 16.993], [-3.355, 20.884, 17.034], [-8.821, 23.478, 17.018], [-1.891, 13.131, 17.025], [-6.589, 24.752, 16.942], [-4.629, 14.411, 17.018], [-5.596, 19.612, 16.995], [-2.891, 18.286, 17.019], [-8.306, 20.911, 16.96], [-3.243, 13.779, 19.094], [-0.508, 12.487, 19.094], [-1.503, 17.654, 19.094], [-6.973, 20.238, 19.094], [-4.238, 18.946, 19.094], [-5.232, 24.114, 19.094], [-1.006, 15.071, 19.094], [-2.746, 11.195, 19.094], [-3.74, 16.362, 19.094], [-4.735, 21.53, 19.094], [-6.475, 17.654, 19.094], [-7.47, 22.822, 19.094], [-2.373, 15.716, 21.199], [0.362, 14.425, 21.199], [-5.108, 17.008, 21.199], [-6.102, 22.176, 21.199], [-3.368, 20.884, 21.199], [-8.837, 23.468, 21.199], [-1.876, 13.133, 21.199], [-6.6, 24.76, 21.199], [-4.611, 14.425, 21.199], [-5.605, 19.592, 21.199], [-2.87, 18.3, 21.199], [-8.34, 20.884, 21.199]]}, "structure_relaxed_by_DFT": {"cell_angstrom": [[4.475, 2.584, 0.0], [-7.459, 12.919, 0.0], [0.0, 0.0, 26.699]], "elements": ["B", "B", "B", "B", "B", "B", "B", "B", "B", "B", "B", "B", "B", "B", "B", "B", "B", "B", "B", "B", "V", "V", "V", "V", "V", "V", "V", "V", "V", "V", "B", "B", "B", "B", "B", "B", "B", "B", "B", "B", "B", "B", "B", "B", "B", "B", "B", "B", "B", "B", "V", "V", "V", "V", "V", "V", "V", "V", "V", "V", "B", "B", "B", "B", "B", "B", "B", "B", "B", "B", "B", "B", "B", "B", "B", "B", "B", "B", "B", "B", "V", "V", "V", "V", "V", "V", "V", "V", "V", "V", "Al", "Al", "Al", "Al", "Al", "Al", "Ru", "Ru", "Ru", "Ru", "Ru", "Ru", "Al", "Al", "Al", "Al", "Al", "Al", "Ru", "Ru", "Ru", "Ru", "Ru", "Ru", "Al", "Al", "Al", "Al", "Al", "Al", "Ru", "Ru", "Ru", "Ru", "Ru", "Ru", "Al", "Al", "Al", "Al", "Al", "Al", "Ru", "Ru", "Ru", "Ru", "Ru", "Ru"], "positions_angstrom": [[-1.515, 11.225, 12.969], [-4.475, 11.223, 13.087], [-0.013, 8.536, 12.864], [-2.97, 8.578, 12.884], [1.49, 6.01, 12.938], [-1.51, 6.01, 12.711], [2.996, 3.459, 12.822], [0.018, 3.494, 12.943], [-2.981, 13.822, 12.717], [-5.965, 13.776, 12.962], [-4.47, 9.488, 12.88], [-2.973, 12.135, 12.884], [-2.963, 6.822, 12.915], [-1.53, 9.436, 12.924], [-1.503, 4.34, 12.935], [-0.055, 6.836, 12.941], [-0.004, 1.742, 12.915], [1.508, 4.311, 12.807], [-5.976, 12.058, 12.831], [-4.443, 14.667, 13.018], [-1.494, 12.907, 11.354], [-4.466, 12.929, 11.356], [-0.016, 10.32, 11.408], [-2.975, 10.33, 11.384], [1.476, 7.733, 11.336], [-1.498, 7.748, 11.329], [2.994, 5.182, 11.358], [-0.003, 5.161, 11.331], [4.498, 2.601, 11.327], [1.485, 2.582, 11.383], [-1.486, 11.192, 9.879], [-4.471, 11.193, 9.875], [-0.006, 8.615, 9.857], [-2.991, 8.611, 9.872], [1.491, 6.025, 9.852], [-1.501, 6.027, 9.852], [2.987, 3.448, 9.865], [0.004, 3.444, 9.855], [-2.98, 13.777, 9.854], [1.498, 0.865, 9.862], [-4.474, 9.469, 9.873], [-2.979, 12.054, 9.869], [-2.996, 6.891, 9.868], [-1.496, 9.474, 9.871], [-1.494, 4.305, 9.855], [-0.006, 6.888, 9.853], [0.002, 1.727, 9.859], [1.495, 4.305, 9.865], [-5.96, 12.057, 9.861], [2.988, 1.725, 9.869], [-5.967, 10.335, 8.37], [-4.475, 12.919, 8.37], [-4.475, 7.751, 8.37], [-2.983, 10.335, 8.37], [-2.983, 5.167, 8.37], [-1.492, 7.751, 8.37], [-1.492, 2.584, 8.37], [0.0, 5.167, 8.37], [0.0, 0.0, 8.37], [1.492, 2.584, 8.37], [-1.493, 11.197, 6.822], [-4.477, 11.197, 6.822], [-0.002, 8.613, 6.822], [-2.985, 8.613, 6.822], [1.49, 6.029, 6.822], [-1.493, 6.029, 6.822], [2.982, 3.446, 6.822], [-0.002, 3.446, 6.822], [-2.985, 13.78, 6.822], [1.49, 0.862, 6.822], [-4.476, 9.474, 6.821], [-2.985, 12.058, 6.821], [-2.985, 6.891, 6.821], [-1.493, 9.474, 6.821], [-1.493, 4.307, 6.821], [-0.001, 6.891, 6.821], [-0.001, 1.723, 6.821], [1.49, 4.307, 6.821], [-5.968, 12.058, 6.821], [2.982, 1.723, 6.821], [-1.494, 12.919, 5.5], [-4.477, 12.919, 5.5], [-0.002, 10.336, 5.5], [-2.985, 10.336, 5.5], [1.49, 7.752, 5.5], [-1.494, 7.752, 5.5], [2.981, 5.168, 5.5], [-0.002, 5.168, 5.5], [4.473, 2.584, 5.5], [1.49, 2.584, 5.5], [-3.2, 13.784, 14.978], [-0.595, 12.599, 15.046], [-1.568, 17.659, 14.995], [-6.906, 20.312, 14.995], [-4.272, 18.865, 14.991], [-5.134, 24.136, 15.013], [-1.016, 15.109, 14.852], [-2.8, 11.262, 14.821], [-3.797, 16.301, 14.83], [-4.628, 21.512, 14.786], [-6.511, 17.636, 14.8], [-7.43, 23.088, 14.373], [-2.375, 15.726, 17.009], [0.358, 14.438, 17.034], [-5.133, 17.008, 16.959], [-6.082, 22.216, 16.969], [-3.349, 20.888, 17.02], [-8.817, 23.493, 16.999], [-1.893, 13.15, 17.013], [-6.586, 24.776, 16.92], [-4.609, 14.426, 16.98], [-5.601, 19.626, 16.964], [-2.894, 18.299, 16.991], [-8.312, 20.912, 16.953], [-3.241, 13.791, 19.062], [-0.506, 12.499, 19.062], [-1.501, 17.667, 19.062], [-6.97, 20.251, 19.062], [-4.235, 18.959, 19.062], [-5.23, 24.126, 19.062], [-1.003, 15.083, 19.062], [-2.744, 11.208, 19.062], [-3.738, 16.375, 19.062], [-4.733, 21.542, 19.062], [-6.473, 17.667, 19.062], [-7.467, 22.834, 19.062], [-2.371, 15.729, 21.167], [0.364, 14.437, 21.167], [-5.106, 17.021, 21.167], [-6.1, 22.188, 21.167], [-3.365, 20.896, 21.167], [-8.835, 23.48, 21.167], [-1.874, 13.145, 21.167], [-6.597, 24.772, 21.167], [-4.608, 14.437, 21.167], [-5.603, 19.605, 21.167], [-2.868, 18.313, 21.167], [-8.338, 20.896, 21.167]]}, "notes_on_the_results": {"warnings": ["The ceramic's highest atom, from which the height is taken, is one B that stands 0.21 Å higher than the top of the bare face. It needn't have risen alone."]}, "run_times": ["search of a film's placings with PET-MAD (138 atoms): 116 s on 16 vCPUs (AMD EPYC).", "r²SCAN+rVV10 relaxation of a slab, 5 runs (48 to 138 atoms): 53 to 402 s each on 16 vCPUs (AMD EPYC, Intel Xeon)."]}